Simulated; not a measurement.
{"formula": "MgZn3", "space_group": "R-3m", "property": "optical response and colour of a metal", "method": {"name": "r²SCAN", "program": "dft", "known_error": "In our tests on 21 metals, its reflectance near 633 nm missed the measured one by 4 percentage points in the median, but by 19 to 28 in copper, TiN and AuAl₂, and in an earlier test by 38 in VN."}, "notes": ["The spectrum is that of independent particles, without local fields or spin–orbit coupling. The free electrons' damping isn't calculated, but taken as 0.1 eV. The transitions between bands are smeared by 0.1 eV, and their lifetimes, which would smooth peaks and dips, are left out.", "A reflectance is a flat surface's at normal incidence, and the colour is that of its mirror reflection in daylight. They and ε are means over polarisations. The film is free-standing and has that mean ε, and the sunlight is AM1.5G. The sphere is far smaller than the wavelength, and a value for a range is a mean over photon energy.", "The lowest plasmon is taken as the first energy at which ε₁ rises through zero with an ε₂ under 2, or under 5 if that zero is sharp. The strongest peak of energy loss can lie far higher. Over 8 eV ε₁ often grazes zero, so the plasmon can be many eV wide, and another zero could have counted. Its energy hasn't been tested against measurement."], "caution": "The crystal's structure or ground state is in some doubt; see the notes after the results.", "structure": {"cell": {"a": 5.127, "c": 25.16}, "sites": [["Mg", "3a", 0, 0, 0], ["Mg", "6c", 0, 0, 0.1425], ["Zn", "3b", 0, 0, 0.5], ["Zn", "6c", 0, 0, 0.3336], ["Zn", "18h", 0.1648, 0.8352, 0.2491]], "relaxed_in": "r²SCAN", "starting_structure": "a calculated one from the Alexandria database"}, "values": {"unscreened_plasma_energy_of_free_electrons_eV": 6.14, "least_unscreened_plasma_energy_over_polarisations_eV": 6.02, "polarisation_of_plasmon_and_onset": "none, as they are those of the mean ε", "lowest_plasmon_eV": 11.97, "interband_onset_eV": null, "reflectance_percent": {"450 nm": 79, "550 nm": 74, "633 nm": 76, "650 nm": 76}, "permittivity_at_633_nm": {"ε1": -24, "ε2": 30}, "interband_ε2": {"0.5 eV": 146, "0.75 eV": 70, "1 eV": 50, "1.25 eV": 46, "1.5 eV": 51, "2 eV": 29, "3 eV": 12, "5 eV": 2.1}, "plasmonic_quality_−ε1/ε2_at_633_nm": 0.78, "colour_CIELAB": {"L*": 89, "a*": 1, "b*": -3, "C*": 3}, "sunlight_absorbed_by_an_opaque_piece_percent": 23, "daylight_through_a_10_nm_film_percent": 11, "width_of_hyperbolic_range_eV": 0.0, "absorption_of_a_small_sphere_in_water_um2_per_um3": {"400 to 700 nm": 7.1, "700 to 1350 nm": 2.5}, "mean_interband_ε2_from_800_to_2500_nm": 65}, "ground_state": {"method": "r²SCAN", "program": "dft", "energy_above_hull_meV_per_atom": 24, "magnetic_order": "none"}, "notes_on_the_results": {"notes": ["The free electrons' plasma energy is 6.14 eV (6.0 across c and 6.4 along c). With the transitions between bands, the lowest plasmon lies at 11.97 eV, where the mean ε₁ rises through zero and ε₂, with the free electrons' part, is 0.59.", "The mean ε₂ of the transitions between bands is already over 1 at 0.3 eV, the lowest energy that is looked at, so no onset is given. A clear window, in which it stays under 1 just above the plasmon, is looked for only where the plasmon lies under 5 eV.", "At 633 nm, depending on the polarisation, it reflects 78% across c and 71% along c, a contrast of 7 points.", "The absorption of a small sphere of it in water has no strong, clear peak between 0.5 and 5 eV, but rises to 82 μm² per μm³ by 5 eV. The sphere's plasmon needs ε₁ near −3.5 and a small ε₂.", "The remaining notes are on the crystal's structure and ground state.", "The crystal's relaxation began in space group C2/m with 12 atoms in the primitive cell, and ended within 0.03 Å of the higher symmetry of space group R-3m.", "Learned potentials relaxed some other structures of this formula and put them higher, and DFT didn't calculate them, so one may still be lower."]}, "run_times": {"this_property": ["r²SCAN single point with independent-particle optics (12 atoms, 288 k-points, 144-point k-mesh for the optics, 129 bands, k·p interpolation between the k-points): 52 s on 16 vCPUs (AMD EPYC)."]}}